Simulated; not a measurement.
{"formula": "CuAl3P2Se2", "space_group": "P-4m2", "property": "point defect", "of": {"defect": "Se vacancy"}, "method": {"name": "DD-RSH-CAM supercell at one k-point, with the atoms held where r²SCAN left them after a search in PBEsol, and corrected for its size", "program": "VASP 6.6.1, with our DFT code for the band gap and the permittivities, and pydefect 0.10.1 for the correction", "known_error": "Seven anion vacancies' levels were 0.2 eV from measured ones on average."}, "notes": ["Charges from +2 to −2 were calculated, in a supercell of 64 atoms whose images lie 11.0 Å apart. There, at one mean-value k-point, away from Γ, VASP relaxed 14 defect structures with PBEsol, and then, with r²SCAN, the best at each charge that the defect held. A relaxation stops, often at its first step in the second functional, once it is predicted to gain under 4 meV more in the first or 8 meV in the second, and that gain is counted. One that runs out of steps may have up to 50 meV left. The size correction (after Kumagai and Oba) uses a static permittivity of 9.1 to 9.2 by axis.", "Only the nearest neighbours are listed, so longer bonds may be left out.", "The remaining notes are on the crystal's structure and ground state.", "r²SCAN puts Cu's and Ag's filled d levels too high, so such a compound's gap is typically 0.6 to 1.1 eV too narrow, and can close."], "caution": "Some of these results are doubtful; see the notes after them.", "structure": {"cell": {"a": 3.891, "c": 11.126}, "sites": [["Cu", "1a", 0, 0, 0], ["Al", "1d", 0, 0, 0.5], ["Al", "2f", 0.5, 0.5, 0.2558], ["P", "2g", 0, 0.5, 0.3773], ["Se", "2g", 0, 0.5, 0.8731]], "relaxed_in": "r²SCAN", "starting_structure": "a calculated one, made by putting other elements into a structure from the Materials Project or the Crystallography Open Database and relaxing it with the learned potential PET-OMat"}, "values": {"host_band_gap_eV": 2.4, "stable_charges": [2, 0, -1, -2], "transition_levels": [{"charges": "+2/0", "above_valence_band_eV": 0.84, "below_conduction_band_eV": 1.56}, {"charges": "0/-1", "above_valence_band_eV": 1.43, "below_conduction_band_eV": 0.96}, {"charges": "-1/-2", "above_valence_band_eV": 2.15, "below_conduction_band_eV": 0.25}]}, "ground_state": {"method": "r²SCAN", "program": "our DFT code", "energy_above_hull_meV_per_atom": 6, "magnetic_order": "none"}, "notes_on_the_results": {"notes": ["VASP then ran DD-RSH-CAM on five of the defect's structures and on the perfect cell, with the atoms held. Those are the states that were stable in r²SCAN or might become so, and the hybrid hasn't tested any other charge. The valence-band top is the perfect cell's highest level, moved by r²SCAN's step from its k-point to the true top, and the gap of 2.4 eV is DD-RSH-CAM's by our DFT code. DD-RSH-CAM's share of exact exchange falls from 100% at short range to 14% at long range, which is the inverse of the crystal's electronic permittivity, and is half way between at 0.4 Å. In our tests DD-RSH-CAM gives Cu₂O its measured gap, but makes those of CuCl, CuBr and CuI 0.5 to 0.8 eV too wide.", "As the Fermi level rises through the gap, the defect's charge goes from +2 to 0, then −1, then −2. (+2/0) lies 0.84 eV above the valence-band top and 1.56 eV below the conduction-band bottom. It takes more than one electron at once (negative U), and there the charge +1 lies 0.70 eV higher. (0/−1) lies 1.43 eV above the valence-band top and 0.96 eV below the conduction-band bottom. (−1/−2) lies 2.15 eV above the valence-band top and 0.25 eV below the conduction-band bottom.", "Counting from the valence-band top, the study from r²SCAN's energies, in HSE06's gap of 1.9 eV, has (+2/0) at 0.16 eV; (0/−1) at 1.14 eV; (−1/−2) at 1.83 eV. That puts (+2/0) 1.74 eV, (0/−1) 0.77 eV and (−1/−2) 0.08 eV below HSE06's conduction-band bottom.", "At a charge of +2, its 2 nearest Cu (at first 2.40 Å away) move about 0.6 Å outwards, and its 2 nearest Al (at first 2.42 Å away) move about 0.55 Å outwards. At a charge of 0, one Cu atom nearby moves 1.1 Å towards the site, and then has 1 Cu at 2.44 Å, 3 Se at 2.55 to 2.89 Å and 2 Al at 2.78 to 2.84 Å, while one other Cu atom moves 1.1 Å towards the site. At a charge of −1, with one unpaired electron and 66% of the atoms' spin on two Al and two Cu, one Cu atom nearby moves 1.4 Å towards the site, and then has 1 Cu at 2.35 Å, 1 Se at 2.49 Å and 2 Al at 2.57 to 2.61 Å, while one other Cu atom moves 1.4 Å towards the site. At a charge of −2, one Cu atom nearby moves 1.5 Å towards the site, and then has 1 Cu at 2.32 Å, 2 Al at 2.49 to 2.54 Å and 1 Se at 2.49 Å, while one other Cu atom moves 1.5 Å towards the site.", "That near the conduction-band bottom, and at so high a charge, (−1/−2) may not lie in the gap at all, given the error of the correction for the cell's size."]}, "run_times": {"this_property": ["Our DFT code, r²SCAN DFPT permittivity and Born charges with their ground state (8 atoms, 128 k-points, further k-points of its own for the field's response): 25 s on 16 vCPUs (AMD EPYC).", "Our DFT code, RPA@r²SCAN dielectric matrix at one q-point with its ground state (8 atoms, 4 k-points, 703 empty bands, 150 eV screening cutoff): 12 s on 16 vCPUs (AMD EPYC).", "Our DFT code, DD-RSH-CAM single point (8 atoms, 147 k-points): 61 s on 16 vCPUs (AMD EPYC).", "Our DFT code, DD-RSH-CAM's screened stand-in single point with band energies (8 atoms, 147 k-points, bands at 3 k-points): 73 s on 16 vCPUs (AMD EPYC).", "Our DFT code, r²SCAN single point (8 atoms, 50 k-points): 7 s on 4 vCPUs (AMD EPYC).", "Our DFT code, HSE06 single point with band energies (8 atoms, 147 k-points, bands at 3 k-points): 71 s on 16 vCPUs (AMD EPYC).", "Our DFT code, r²SCAN single point with band energies (8 atoms, 128 k-points, bands at 4 k-points): 8 s on 4 vCPUs (AMD EPYC).", "Our DFT code, r²SCAN DFPT Γ-point phonons, permittivity and Born charges with their ground state (8 atoms, 128 k-points, further k-points of its own for the field's response): 35 s on 16 vCPUs (AMD EPYC).", "pydefect, finite-size charge corrections, 18 runs: 2 to 3 s each on 4 vCPUs (AMD EPYC), summing to 45 s.", "Its runs, timed or not, include those on the perfect crystal, and the semilocal search for the defect's structures."]}}